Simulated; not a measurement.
{"formula": "CaZrTiIr2", "space_group": "I-4m2", "property": "orbital make-up of the electronic states", "method": {"name": "r²SCAN, with Löwdin's projections of the states", "program": "our DFT code", "known_error": "In our tests on 61 crystals, our DFT code and VASP agreed within 0.05 eV on a centre and 1 point on a share nine times in ten, but another choice of orbitals often changes a share by 10 to 60% of itself, and typically moves a centre by 0.1 eV, or by 0.3 for an early metal's d and 0.7 for a metal's p."}, "notes": ["Our DFT code projects the states on free atoms' orbitals, made orthogonal by Löwdin's method, and our own script averages over energy, so counts and shares are approximate.", "A shell's centre is the mean energy of the middle 80% of its filled states, over all its element's atoms, and its marks are the means around their 10% and 90% points. Its count includes its share of the bonds, so a formally empty shell has one too.", "Energies are from the Fermi level, and states are counted down to −12 eV, or −17 for Zr 4d and Ti 3d. A shell may have gaps between its marks, so its centre is a mean and needn't be a level. Weight in a distant band can pull a mark far out, and the centre too.", "Densities of states are of both spins, and are converged to about 5%, except beside narrow peaks and in dips. Those at the Fermi level are averaged over about 0.1 eV, so beside a steep edge they take in its tail.", "The rest of the states lies in shells that aren't named, such as most elements' outer s, or in no orbital, as between the atoms. Most metals' empty p shells aren't projected on, so their neighbours' counts and shares take in part of that weight.", "The empty d shell of Ca is projected on for the shares, and not for the counts.", "The d shell of Ca is wide enough to take in part of the neighbours' states, so its weight at the Fermi level can be too high.", "These states are calculated without spin–orbit coupling, which would split Ir 5d."], "structure": {"cell": {"a": 4.369, "c": 10.969}, "sites": [["Ca", "2a", 0, 0, 0], ["Zr", "2c", 0, 0.5, 0.25], ["Ti", "2d", 0, 0.5, 0.75], ["Ir", "4e", 0, 0, 0.3827]], "relaxed_in": "r²SCAN", "starting_structure": "a calculated one from the Open Quantum Materials Database"}, "values": {"filled_shells": {"Zr 4d": {"electrons_per_atom": 3.1, "centre_eV": -2.62, "lower_mark_eV": -4.2, "upper_mark_eV": -0.4}, "Ti 3d": {"electrons_per_atom": 2.8, "centre_eV": -2.06, "lower_mark_eV": -3.8, "upper_mark_eV": -0.2}, "Ir 5d": {"electrons_per_atom": 8.1, "centre_eV": -3.08, "lower_mark_eV": -4.1, "upper_mark_eV": -1.8}}, "states_at_the_fermi_level_per_eV_per_atom": 0.76, "mean_states_per_eV_per_atom_in_ranges_from_the_fermi_level": {"−1.5 to 0 eV": 0.56, "−0.3 to 0 eV": 0.7, "0 to 0.3 eV": 0.76, "0 to 1.5 eV": 0.78}, "shares_at_the_fermi_level_percent": {"Ti 3d": 34, "Zr 4d": 24, "Ir 5d": 11, "Ca 3d": 10, "the rest": 21}, "states_at_the_fermi_level_per_eV_per_atom_of_its_element": {"Ca 3d": 0.38, "Zr 4d": 0.93, "Ti 3d": 1.31, "Ir 5d": 0.2}}, "ground_state": {"method": "r²SCAN", "program": "our DFT code", "energy_above_hull_meV_per_atom": 44, "magnetic_order": "none"}, "notes_on_the_results": {"notes": ["Within 1.5 eV of the Fermi level the density of states, per eV and atom and averaged over about 0.1 eV, is highest (1.30) at the upper end of that range. Within 1.5 eV of the Fermi level it is lowest (0.38) at −0.65 eV."]}, "run_times": {"this_property": ["Our DFT code, r²SCAN single point with density of states, 2 runs (5 atoms, 9×9×9 k-mesh, 16×16×16 k-mesh for the density of states): 51 to 55 s each on 4 vCPUs (AMD EPYC).", "Of these, the runs added for the analysis of the shells (methods run: r²SCAN) used 3.4 vCPU-minutes.", "Of these, the runs added for the analysis of the Fermi level (methods run: r²SCAN) used 3.7 vCPU-minutes.", "A calculation may also rest on runs that weren't added for it."]}}